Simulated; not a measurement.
{"formula": "C12H13N3O2S", "space_group": "P-1", "property": "effective masses", "method": {"name": "r²SCAN+rVV10 without spin–orbit coupling or phonons, as the bare bands' conductivity masses, averaged over each edge's carriers at 300 K", "program": "The DFT code and BoltzTraP2 26.3.1"}, "notes": ["A carrier's mass is the harmonic mean over directions.", "The distance to the next band is the least at one k-point, among the states within 0.1 eV of the edge.", "Coordinates of k are in the reciprocal axes of the conventional cell.", "The remaining notes are on the crystal's structure and ground state.", "In a crystal of molecules, the gap in r²SCAN+rVV10 was typically 35 to 45% narrower than by G₀W₀ in our tests."], "caution": "Some of these results are doubtful; see the notes after them.", "structure": {"cell": {"a": 6.563, "b": 8.307, "c": 11.289, "alpha": 97.73, "beta": 102.58, "gamma": 100.15}, "sites": [["C", "2i", 0.0242, 0.2836, 0.2194], ["C", "2i", 0.0174, 0.7027, 0.9051], ["C", "2i", 0.0706, 0.8597, 0.7453], ["C", "2i", 0.1512, 0.8313, 0.9955], ["C", "2i", 0.2045, 0.9881, 0.835], ["C", "2i", 0.2023, 0.8133, 0.1285], ["C", "2i", 0.2425, 0.975, 0.9588], ["C", "2i", 0.3477, 0.5015, 0.3099], ["C", "2i", 0.3379, 0.2768, 0.6055], ["C", "2i", 0.3408, 0.4639, 0.7727], ["C", "2i", 0.4583, 0.4492, 0.2229], ["C", "2i", 0.4578, 0.647, 0.3975], ["H", "2i", 0.0544, 0.4111, 0.0689], ["H", "2i", 0.0407, 0.8694, 0.6485], ["H", "2i", 0.0434, 0.7818, 0.373], ["H", "2i", 0.0614, 0.7523, 0.1547], ["H", "2i", 0.098, 0.4437, 0.388], ["H", "2i", 0.2769, 0.1, 0.8075], ["H", "2i", 0.2668, 0.9454, 0.3996], ["H", "2i", 0.2536, 0.1667, 0.5378], ["H", "2i", 0.2659, 0.9343, 0.1885], ["H", "2i", 0.2566, 0.5067, 0.8393], ["H", "2i", 0.3232, 0.7381, 0.1465], ["H", "2i", 0.3463, 0.0761, 0.0284], ["H", "2i", 0.3879, 0.3376, 0.1547], ["O", "2i", 0.1996, 0.6181, 0.5417], ["O", "2i", 0.4929, 0.1393, 0.404], ["N", "2i", 0.1512, 0.4179, 0.3108], ["N", "2i", 0.1849, 0.8525, 0.4324], ["N", "2i", 0.2355, 0.3285, 0.6881], ["S", "2i", 0.3379, 0.7457, 0.5039]], "relaxed_in": "r²SCAN+rVV10", "starting_structure": "a measured one from the Crystallography Open Database"}, "values": {"electron_mass_mₑ": 1.9, "electron_masses_by_direction_mₑ": {"at 25° from [1−1−1]": 1.3, "at 17° from [111]": 1.8, "at 14° from [1−11]": 4.2}, "electron_density_of_states_mass_mₑ": 1.8, "effective_density_of_conduction_states_at_300_K_per_cm3": 6.3e+19, "conduction_bottom_at": "zone-boundary point k = (0.5, 0, −0.5)", "distance_to_the_next_conduction_band_eV": 0.11, "hole_mass_mₑ": 4.0, "hole_masses_by_direction_mₑ": {"at 8° from a": 1.8, "at 9° from the normal to the ac plane": 6.3, "at 14° from c": 22}, "hole_density_of_states_mass_mₑ": 3.8, "effective_density_of_valence_states_at_300_K_per_cm3": 1.9e+20, "valence_top_at": "zone-boundary point k = (0, 0, 0.5)", "distance_to_the_next_valence_band_eV": 0.1}, "ground_state": {"method": "r²SCAN+rVV10", "program": "dft", "energy_above_hull_meV_per_atom": 214, "magnetic_order": "none"}, "notes_on_the_results": {"notes": ["The remaining notes are on the crystal's structure and ground state.", "Its volume ends 7% smaller than in the measured structure from which it began. The calculation leaves out thermal and zero-point expansion."], "on_the_method": {"known_error": "We have no test on crystals of molecules or on bands as narrow as its holes', whose masses depend strongly on the functional, and whose real carriers often hop as small polarons."}}, "run_times": {"this_property": ["r²SCAN+rVV10 single point with band energies, 5 runs (62 atoms, 16 k-points): from 26 s (bands at 58 k-points) to 2.0 min (bands at 299 k-points) on 16 vCPUs (Intel Xeon), summing to 5.2 min.", "BoltzTraP2, band interpolation and Boltzmann transport (62 atoms, 6 bands, 461 irreducible k-points): 5 s on 4 vCPUs (Intel Xeon).", "Together these used 83 vCPU-minutes."]}}